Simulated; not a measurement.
{"material": "amorphous SiO₂/largely crystalline HfO₂ with an oxide layer of 50% Ce and 50% Ge", "family": "dipole layers between amorphous silica and largely crystalline hafnia", "design": {"dopant": "Ge", "codopant": "Ce", "share": 50}, "added_cations_1e14_per_cm2": {"Ce": 3.63, "Ge": 3.63}, "method": "Learned potentials made this structure. NEP89 quenched the two films, and PET-MAD relaxed them, and then, with every mass set to 25 u, melted the middle of the stack at 5000 K, held it at 3200 K for 4.5 ps, cooled it to 1400 K in 9 ps and then to 100 K, and relaxed it. r²SCAN at 500 eV (PAW, Γ point, dipole correction) then relaxed it for up to 12 steps, towards 0.12 eV/Å. Atoms tagged 0 stayed where the potentials put them, and those tagged 2 moved as one body. The undoped stacks' and crystalline oxides' values were calculated beforehand in the DFT code, with the same PAW files. A threshold shift is the vacuum step of a blank, which is the same stack with a layer of HfO₂, less this stack's.", "check_against_measurements": "This method missed its check: for six elements, differences between mean shifts were 0.32 V off, where 0.25 was allowed and predicting no change gives 0.44. That supports a large change's direction, and not its size. The other quantities are unchecked. No measured shift was compared for Ce. No measured shift was compared for Ge.", "limits": "There is no silicon channel, gate metal or fixed charge, and the layer was put at the interface by hand. The potentials have no explicit long-range electrostatics. PET-MAD's energies favour large dipoles more than r²SCAN's do, so it probably exaggerates differences between layers. The slab's free faces can set its gap. The melt's height is fixed by an assumed volume for each oxide, which the added thickness mostly repeats.", "note": "This is one small glass. Its step scatters from glass to glass by 0.6 to 1.2 V, depending on the layer, so only the mean of many is a prediction. A state's shares are as the DFT code divides it among the atoms, and another division would give other shares.", "zero_of_the_shifts": "The blank only adds HfO₂ to HfO₂, which should shift nothing, yet its vacuum step lies 0.26 ± 0.05 V from that of the stack with no layer, for an unknown cause. So the zero of these shifts is unsure by about that much, and those from the blank were mostly more negative than the measured ones.", "threshold_shift_of_all_cells_V": {"mean": -0.392, "standard_error": 0.061, "cells": 122, "mean_from_the_stack_with_no_layer": -0.126}, "r2SCAN": {"vacuum_step_hafnia_less_silica_eV": -0.427, "slab_gap_eV": 0.842, "highest_filled_state_shares": {"Si": 0.0, "O": 0.96, "Hf": 0.04, "Ce": 0.0, "Ge": 0.0}, "lowest_empty_state_shares": {"Si": 0.0, "O": 0.03, "Hf": 0.0, "Ce": 0.97, "Ge": 0.0}, "threshold_shift_V": -0.969, "largest_force_left_eV_per_angstrom": 0.089, "dopants": {"Ce": {"effective_coordination_number": 4.2, "oxygen_bond_angstrom": 2.194, "share_of_its_oxygens_on_Si": 0.22, "share_of_its_oxygens_on_Hf": 0.67}, "Ge": {"effective_coordination_number": 3.96, "oxygen_bond_angstrom": 1.749, "share_of_its_oxygens_on_Si": 0.25, "share_of_its_oxygens_on_Hf": 0.56}}, "Si_O_Si_bridges": 43, "oxygens_on_one_Si": 10, "O_O_bonds": 0}, "structure_from_the_learned_potentials": {"cell_angstrom": [10.5, 10.5, 29.0], "elements": "Si O O Si O O O O O O O O O O Si O O O O Si O Si O Si O O O Si O O Si O Si Si O O O O O Si O O Si Si Si Si Si O O O O O O Si Si O O O Si Si Si Si O O O O O O Si Si O O O O Hf O O Hf Hf O O Hf O O O O O Hf Hf O O Hf Hf O O Hf O O O O O Hf O O O Hf Hf Hf O O Hf O O O Hf O O O O O O O O Hf O Hf Hf Hf Hf O O O O O O O O Hf Hf Hf Hf O O O Ce Ce O O O O O O Ge O Ce Ge Ge O Ce O O O O O Ge O O O", "tags": "100111110011010010000000101011011001100100010100000110010011110011111001221221222221111112221121211121212221121212221122112211212111221212221111111111111111111111111111", "positions_angstrom": [[6.168, 5.753, 9.527], [6.033, 1.217, 6.15], [3.886, 8.082, 8.466], [1.686, 5.121, 12.356], [2.913, 1.86, 12.583], [9.314, 7.483, 10.551], [10.079, 0.142, 10.06], [7.094, 4.603, 10.187], [4.447, 2.524, 7.877], [1.002, 2.716, 5.113], [1.285, 2.222, 14.86], [7.522, 2.075, 10.913], [8.086, 0.843, 7.836], [1.368, 7.764, 9.556], [3.244, 1.565, 8.406], [6.092, 9.52, 7.682], [0.758, 6.303, 11.72], [9.304, 9.105, 7.885], [6.905, 5.936, 5.879], [1.547, 9.244, 5.717], [5.449, 5.414, 8.129], [9.769, 4.477, 8.346], [0.288, 3.91, 7.246], [2.596, 6.413, 5.84], [4.356, 3.613, 11.312], [10.462, 9.365, 5.438], [7.788, 9.576, 9.83], [6.982, 0.121, 6.852], [1.029, 4.837, 13.804], [5.014, 6.052, 10.624], [2.14, 1.703, 5.728], [9.032, 3.933, 11.997], [4.6, 5.13, 11.877], [4.805, 9.402, 8.653], [7.857, 9.764, 5.784], [9.125, 3.345, 9.291], [6.596, 6.491, 15.48], [8.753, 5.523, 7.656], [1.642, 5.239, 5.242], [2.969, 2.781, 11.265], [5.622, 3.816, 5.977], [9.032, 7.354, 5.821], [8.516, 5.862, 6.092], [10.236, 10.313, 11.734], [4.952, 2.414, 6.326], [1.76, 1.303, 13.577], [9.152, 8.893, 6.25], [4.192, 6.049, 5.82], [2.104, 0.169, 5.176], [2.278, 7.878, 5.135], [9.487, 4.816, 5.231], [2.834, 1.92, 9.914], [8.718, 10.311, 12.284], [5.515, 5.344, 6.493], [2.284, 7.912, 8.217], [5.147, 9.437, 10.204], [2.138, 6.531, 7.395], [2.01, 1.713, 7.364], [8.902, 10.31, 8.917], [0.258, 6.789, 10.234], [7.811, 8.046, 10.34], [8.222, 3.525, 10.654], [3.814, 0.082, 8.244], [1.738, 9.137, 7.32], [0.098, 5.461, 9.358], [0.356, 8.949, 12.313], [7.03, 7.101, 9.293], [1.724, 3.829, 11.37], [5.658, 9.166, 11.702], [0.465, 4.179, 5.656], [3.65, 2.209, 5.378], [6.925, 8.117, 11.702], [7.242, 10.092, 23.82], [1.994, 3.081, 23.838], [2.017, 8.148, 19.776], [1.994, 10.086, 23.826], [4.438, 6.578, 23.887], [2.459, 1.036, 16.47], [5.867, 3.081, 22.346], [9.682, 3.085, 23.884], [7.242, 3.088, 23.814], [0.622, 10.086, 22.354], [9.683, 6.588, 23.878], [6.22, 10.419, 19.89], [6.36, 9.635, 15.006], [8.908, 8.434, 14.993], [3.576, 4.928, 18.211], [4.562, 3.099, 18.497], [4.64, 6.68, 18.676], [1.994, 6.588, 23.836], [4.438, 3.076, 23.882], [0.624, 3.088, 22.363], [2.032, 4.911, 19.73], [5.943, 3.285, 20.141], [10.007, 4.836, 22.068], [5.003, 9.951, 18.272], [2.03, 8.334, 21.874], [3.464, 2.831, 16.718], [1.059, 1.669, 17.89], [3.294, 6.476, 20.183], [7.279, 8.336, 21.869], [7.294, 8.298, 16.33], [10.005, 8.337, 22.062], [1.715, 9.682, 17.018], [2.033, 4.838, 21.881], [8.537, 8.336, 23.451], [3.286, 1.329, 23.459], [7.089, 4.844, 19.792], [3.161, 3.139, 19.935], [7.28, 4.844, 21.865], [1.938, 1.413, 19.764], [4.437, 10.078, 23.884], [0.784, 6.569, 20.186], [9.683, 10.086, 23.877], [8.533, 1.336, 23.448], [7.277, 1.337, 21.862], [7.278, 10.139, 17.484], [1.204, 10.03, 20.144], [10.006, 1.339, 22.064], [4.75, 1.329, 22.063], [6.076, 4.975, 18.0], [2.464, 0.116, 14.448], [4.756, 4.832, 22.072], [3.286, 8.328, 23.46], [6.578, 3.89, 15.467], [4.45, 9.759, 14.382], [8.534, 4.836, 23.451], [10.019, 3.012, 18.263], [5.868, 10.082, 22.352], [0.637, 3.095, 20.149], [9.156, 3.264, 16.405], [8.307, 6.92, 17.346], [2.03, 1.341, 21.874], [4.754, 8.33, 22.069], [5.566, 8.104, 17.533], [7.244, 6.587, 23.83], [8.67, 4.515, 18.646], [0.624, 6.587, 22.36], [5.873, 6.582, 22.357], [3.289, 4.829, 23.464], [7.928, 5.118, 16.673], [4.328, 0.114, 16.453], [0.5, 1.044, 12.554], [3.993, 5.258, 15.255], [2.254, 4.783, 16.19], [9.555, 3.534, 14.108], [6.024, 6.502, 20.155], [2.525, 7.195, 17.802], [5.005, 1.373, 14.374], [9.02, 5.41, 14.836], [3.907, 8.762, 19.364], [6.035, 0.149, 12.29], [7.516, 1.047, 12.322], [6.158, 1.838, 17.934], [6.456, 1.431, 15.609], [5.656, 5.212, 14.751], [7.349, 0.816, 18.885], [7.899, 1.892, 13.811], [10.154, 7.422, 13.884], [1.163, 7.092, 15.469], [8.843, 1.577, 19.096], [3.653, 8.233, 15.344], [5.749, 5.136, 13.013], [3.587, 1.01, 18.674], [2.246, 8.171, 16.343], [0.972, 4.521, 17.905], [4.505, 8.692, 12.689], [3.202, 5.664, 12.49]]}, "structure_after_r2SCAN": {"cell_angstrom": [10.5, 10.5, 29.0], "elements": "Si O O Si O O O O O O O O O O Si O O O O Si O Si O Si O O O Si O O Si O Si Si O O O O O Si O O Si Si Si Si Si O O O O O O Si Si O O O Si Si Si Si O O O O O O Si Si O O O O Hf O O Hf Hf O O Hf O O O O O Hf Hf O O Hf Hf O O Hf O O O O O Hf O O O Hf Hf Hf O O Hf O O O Hf O O O O O O O O Hf O Hf Hf Hf Hf O O O O O O O O Hf Hf Hf Hf O O O Ce Ce O O O O O O Ge O Ce Ge Ge O Ce O O O O O Ge O O O", "tags": "100111110011010010000000101011011001100100010100000110010011110011111001221221222221111112221121211121212221121212221122112211212111221212221111111111111111111111111111", "positions_angstrom": [[6.127, 5.82, 9.516], [6.033, 1.217, 6.15], [3.886, 8.082, 8.466], [1.602, 5.23, 12.327], [2.758, 2.105, 12.556], [9.274, 7.525, 10.522], [10.051, 0.257, 9.953], [7.037, 4.672, 10.181], [4.447, 2.524, 7.877], [1.002, 2.716, 5.113], [0.949, 2.293, 14.724], [7.44, 2.136, 10.872], [8.086, 0.843, 7.836], [1.35, 7.772, 9.547], [3.244, 1.565, 8.406], [6.092, 9.52, 7.682], [0.632, 6.399, 11.742], [9.304, 9.105, 7.885], [6.905, 5.936, 5.879], [1.547, 9.244, 5.717], [5.449, 5.414, 8.129], [9.769, 4.477, 8.346], [0.288, 3.91, 7.246], [2.596, 6.413, 5.84], [4.268, 3.768, 11.241], [10.462, 9.365, 5.438], [7.785, 9.618, 9.818], [6.982, 0.121, 6.852], [1.018, 4.828, 13.772], [4.951, 6.188, 10.563], [2.14, 1.703, 5.728], [8.974, 4.024, 11.915], [4.494, 5.283, 11.812], [4.805, 9.402, 8.653], [7.857, 9.764, 5.784], [9.072, 3.357, 9.259], [6.496, 6.848, 15.282], [8.753, 5.523, 7.656], [1.642, 5.239, 5.242], [2.879, 2.942, 11.188], [5.622, 3.816, 5.977], [9.032, 7.354, 5.821], [8.516, 5.862, 6.092], [10.18, 10.465, 11.601], [4.952, 2.414, 6.326], [1.562, 1.478, 13.437], [9.152, 8.893, 6.25], [4.192, 6.049, 5.82], [2.104, 0.169, 5.176], [2.278, 7.878, 5.135], [9.487, 4.816, 5.231], [2.807, 1.977, 9.899], [8.683, 10.411, 12.216], [5.515, 5.344, 6.493], [2.284, 7.912, 8.217], [5.164, 9.432, 10.195], [2.138, 6.531, 7.395], [2.01, 1.713, 7.364], [8.884, 10.328, 8.879], [0.215, 6.821, 10.214], [7.777, 8.089, 10.31], [8.151, 3.572, 10.6], [3.814, 0.082, 8.244], [1.738, 9.137, 7.32], [0.072, 5.479, 9.36], [0.333, 9.121, 12.17], [6.998, 7.157, 9.259], [1.649, 4.01, 11.245], [5.643, 9.191, 11.705], [0.465, 4.179, 5.656], [3.65, 2.209, 5.378], [6.939, 8.162, 11.708], [6.848, 10.373, 23.595], [1.6, 3.362, 23.613], [1.648, 8.409, 19.561], [1.6, 10.366, 23.601], [4.044, 6.858, 23.662], [2.117, 1.252, 16.308], [5.473, 3.362, 22.121], [9.288, 3.365, 23.659], [6.848, 3.369, 23.589], [0.228, 10.367, 22.129], [9.289, 6.869, 23.653], [5.858, 10.662, 19.701], [6.146, 9.958, 14.929], [8.715, 8.878, 14.828], [3.391, 5.134, 18.098], [4.144, 3.23, 18.376], [4.372, 6.978, 18.436], [1.6, 6.869, 23.611], [4.044, 3.356, 23.657], [0.23, 3.368, 22.138], [1.758, 5.199, 19.554], [5.574, 3.619, 19.866], [9.613, 5.116, 21.843], [4.693, 10.219, 18.045], [1.636, 8.614, 21.649], [3.087, 3.094, 16.532], [0.688, 1.908, 17.69], [2.957, 6.793, 19.94], [6.885, 8.616, 21.644], [7.15, 8.663, 16.227], [9.611, 8.618, 21.837], [1.417, 9.878, 16.834], [1.639, 5.119, 21.656], [8.143, 8.617, 23.226], [2.892, 1.609, 23.234], [6.762, 5.158, 19.562], [2.773, 3.353, 19.793], [6.886, 5.124, 21.64], [1.536, 1.654, 19.569], [4.043, 10.359, 23.659], [0.442, 6.828, 19.934], [9.289, 10.367, 23.652], [8.139, 1.617, 23.223], [6.883, 1.617, 21.637], [7.138, 10.459, 17.355], [0.816, 10.285, 19.923], [9.612, 1.62, 21.839], [4.356, 1.61, 21.838], [5.958, 5.537, 17.734], [2.257, 0.278, 14.276], [4.362, 5.113, 21.846], [2.892, 8.608, 23.235], [6.431, 4.192, 15.361], [4.267, 9.989, 14.237], [8.14, 5.116, 23.226], [9.721, 3.314, 18.124], [5.474, 10.362, 22.127], [0.269, 3.362, 19.946], [8.97, 3.612, 16.228], [8.288, 7.304, 17.111], [1.636, 1.621, 21.649], [4.36, 8.61, 21.844], [5.404, 8.417, 17.378], [6.85, 6.868, 23.605], [8.41, 4.851, 18.475], [0.23, 6.867, 22.134], [5.479, 6.863, 22.132], [2.895, 5.11, 23.239], [7.795, 5.51, 16.524], [4.048, 0.434, 16.25], [0.387, 1.248, 12.337], [3.872, 5.614, 15.234], [2.066, 5.098, 16.062], [9.407, 3.732, 14.035], [5.653, 6.78, 19.968], [2.219, 7.297, 17.47], [4.805, 1.617, 14.151], [8.912, 5.699, 14.62], [3.514, 9.013, 19.001], [5.994, 0.195, 12.251], [7.451, 1.125, 12.291], [5.77, 2.02, 17.786], [6.186, 1.76, 15.455], [5.511, 5.537, 14.675], [7.024, 1.088, 18.762], [7.785, 2.034, 13.748], [9.803, 7.751, 13.669], [0.908, 7.405, 15.107], [8.452, 1.973, 18.945], [3.461, 8.501, 15.243], [5.63, 5.328, 12.952], [3.193, 1.244, 18.475], [1.971, 8.4, 16.099], [0.739, 4.768, 17.726], [4.47, 8.738, 12.672], [3.1, 5.82, 12.423]]}, "run_times": ["melt and quench of 2 cells with the learned potential PET-MAD, 64 runs (168 atoms): 2,917 to 5,629 s each on 4 vCPUs (AMD EPYC, Intel Xeon).", "r²SCAN relaxation, 128 runs (168 atoms): 474 to 12,619 s each on 16 vCPUs (AMD EPYC, Intel Xeon).", "HSE06 single point, 4 runs (168 atoms): 518 to 1,249 s each on 16 vCPUs (AMD EPYC, Intel Xeon)."]}